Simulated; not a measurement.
{"formula": "Na2Sc2TcO6", "space_group": "C2/m", "property": "magnetic ordering temperature, exchange couplings and magnons", "method": {"name": "r²SCAN fit to collinear orders' energies, with a classical Monte Carlo", "program": "The DFT code and UppASD 6.0.2", "known_error": "On insulators in our tests, it came within a quarter of the measured ordering temperature for 8 of 17, and was mostly too high."}, "notes": ["The couplings are from the energies of collinear orders, with the relaxed crystal held. 10 runs were made, in cells of up to 22 atoms. The k-meshes have 40 to 48 points.", "They are fitted to E = −Σ J e·e over pairs of unit vectors, so a positive J favours parallel spins. There are 5 couplings, out to 7.3 Å, which take in those of longer bonds. They have as many terms as there are energies, so nothing tests the fit.", "The magnons are from linear spin-wave theory without anisotropy.", "The Curie–Weiss temperature is much rougher than an ordering temperature, and can have the wrong sign where couplings compete.", "A coupling's neighbours are the number of such pairs that an atom of its first site has, on average.", "With the same couplings, quantum spins S would have mean-field and Curie–Weiss temperatures (S + 1)/S times as large as these classical ones.", "The remaining notes are on the crystal's structure and ground state.", "r²SCAN can choose the wrong magnetic order, or give one to a crystal that really has none."], "caution": "The crystal's structure or ground state is in some doubt; see the notes after the results.", "values": {"neel_temperature_K": 5.3, "mean_field_temperature_K": 7.1, "curie_weiss_temperature_K": 2.8, "model_keeps_the_order": true, "magnon_bandwidth_meV": 1.8, "fastest_magnon_speed_km_per_s": 0.45, "slowest_magnon_speed_km_per_s": 0.28, "mean_spins_with_what_they_induce_μB": {"Tc": 3.0}, "chief_couplings": [{"pair": "Tc–Tc", "distance_Å": 5.38, "neighbours": 4, "spins": "parallel", "J_meV": 0.12}, {"pair": "Tc–Tc", "distance_Å": 5.41, "neighbours": 2, "spins": "parallel", "J_meV": 0.4}, {"pair": "Tc–Tc", "distance_Å": 5.75, "neighbours": 2, "spins": "opposed", "J_meV": -0.01}, {"pair": "Tc–Tc", "distance_Å": 6.59, "neighbours": 2, "spins": "opposed", "J_meV": -0.19}, {"pair": "Tc–Tc", "distance_Å": 7.25, "neighbours": 4, "spins": "opposed", "J_meV": -0.04}]}, "structure": {"cell": {"a": 5.413, "b": 9.305, "c": 5.752, "beta": 107.73}, "sites": [["Na", "4g", 0, 0.1654, 0], ["Sc", "4h", 0, 0.3353, 0.5], ["Tc", "2c", 0, 0, 0.5], ["O", "4i", 0.2542, 0, 0.3046], ["O", "8j", 0.2212, 0.165, 0.6945]], "relaxed_in": "r²SCAN", "starting_structure": "a calculated one from the Alexandria database"}, "ground_state": {"method": "r²SCAN", "program": "dft", "energy_above_hull_meV_per_atom": 37, "magnetic_order": "antiferromagnetic"}, "notes_on_the_results": {"notes": ["All of one atom's couplings add up to: Tc +1.84 meV. In such a sum each counts as positive where it favours this order. In the model, parallel spins lie 0.56 meV per spin above this order, with the structure held.", "In the model this order is stable against every small turn, so no spiral, canting or other order lies lower.", "The remaining notes are on the crystal's structure and ground state.", "Without a U, the gap in r²SCAN of a compound with moments on an open d shell can be several times too narrow."]}, "run_times": {"this_property": ["r²SCAN single point, 6 runs (22 atoms, spin-polarised): from 7 s (45 k-points) to 33 s (40 k-points) on 16 vCPUs (Intel Xeon), summing to 1.8 min.", "r²SCAN single point, 4 runs (22 atoms, 40 k-points, spin-polarised): 23 to 37 s each on 4 vCPUs (Intel Xeon), summing to 2.1 min.", "UppASD, classical Heisenberg Monte Carlo temperature scan with the model's ground state and spin waves (2 spins and 14 couplings per cell, supercells of some thousands of spins): 16 s on 16 vCPUs (AMD EPYC).", "Together these used 41 vCPU-minutes."]}}